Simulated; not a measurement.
{"formula": "Al5Sb3Se3", "space_group": "Pmm2", "property": "refractive index and optical absorption", "method": {"name": "r²SCAN+rVV10 by independent particles, moved to HSE06's gap, without excitons, local fields, phonons or spin–orbit coupling", "program": "dft", "known_error": "In our tests on 54 crystals with direct gaps over 1.2 eV, it missed the refractive index measured below the gap by 3% on average, while Abbe numbers were about a quarter too high, and absorption near the edge was often only half the measured."}, "notes": ["If p, d or f levels of Sb form a band edge, spin–orbit coupling mixes them, which can brighten a weak or forbidden transition, though not one that parity forbids.", "The onsets share the error of HSE06's gap. In our tests on 150 semiconductors to which it gave 1 to 4 eV, HSE06 missed the measured gap by 0.3 eV on average, and was up to about 1 eV too narrow in ionic ones.", "The remaining notes are on the crystal's structure and ground state.", "Without spin–orbit coupling, a narrow gap in r²SCAN+rVV10 of a compound of Sb, Te, Hg or Tl can be too wide as well as too narrow."], "caution": "Some of these results are doubtful; see the notes after them.", "structure": {"cell": {"a": 4.148, "b": 12.417, "c": 5.975}, "sites": [["Al", "1a", 0, 0, 0], ["Al", "2g", 0, 0.3501, 0.0463], ["Al", "2h", 0.5, 0.1816, 0.5038], ["Sb", "1c", 0.5, 0, 0.2687], ["Sb", "2g", 0, 0.1823, 0.7712], ["Se", "1b", 0, 0.5, 0.8143], ["Se", "2h", 0.5, 0.3457, 0.284]], "relaxed_in": "r²SCAN+rVV10", "starting_structure": "a calculated one from the Alexandria database"}, "values": {"refractive_index_at_long_wavelengths": 2.74, "electronic_permittivity": 7.53, "refractive_index_at_589_nm": 3.05, "refractive_index_at_589_nm_by_polarisation": {"along a": 3.03, "along b": 3.04, "along c": 3.09}, "birefringence_at_long_wavelengths": 0.023, "birefringence_at_589_nm": 0.064, "abbe_number": null, "onset_of_direct_absorption_at_1_per_μm_eV": 2.26, "onset_above_band_gap_eV": 0.87, "onset_of_direct_absorption_at_10_per_μm_eV": 3.28, "direct_absorption_at_589_nm_per_μm": 0.26, "efficiency_of_an_ideal_solar_cell_0.5_μm_thick_by_direct_absorption_percent": 11.6}, "ground_state": {"method": "r²SCAN+rVV10", "program": "dft", "energy_above_hull_meV_per_atom": 48, "magnetic_order": "none"}, "notes_on_the_results": {"notes": ["Every transition is moved up by 0.32 eV, which makes the least direct gap 1.39 eV, as in HSE06. That is also its band gap.", "The transition across r²SCAN+rVV10's least direct gap, at Γ, is weak: its Kane energy 2|p|²/m is 0.18 eV, as a mean over polarisations (0.54 along a, 0.00 along b and 0.00 along c). The first transition at that point whose mean Kane energy is 1 eV or more lies 0.83 eV higher.", "Direct absorption that is under 1 per μm, but can still matter in a thick piece, begins at the least direct gap of 1.39 eV.", "The polarisations' onsets lie close together: their spread, from where one reaches 1 per μm to where all do, is 0.06 eV.", "Up to 8 eV, the mean ε₂, smoothed by 0.1 eV, has a peak of 17 at 4.8 eV.", "Light of 589 nm lies above the direct gap, so the index there is the real part of a complex one, which we haven't tested and which can change fast with the wavelength. The mean index rises by 0.2639 from 656 to 486 nm, for an Abbe number of 7.8, which doesn't count, since the crystal absorbs at or near those wavelengths.", "Sunlight (AM1.5G) offers 33.3 mA/cm² above the band gap of 1.39 eV, of which a film 500 nm thick on a mirror, with no reflection at its front, absorbs 11.8. With only the radiative loss of a perfect absorber with that gap, a film's efficiency would be 11.6%."]}, "run_times": {"this_property": ["HSE06 single point with band energies (11 atoms, 64 k-points, bands at 1 k-point): 39 s on 16 vCPUs (AMD EPYC).", "r²SCAN+rVV10 single point with independent-particle optics, 2 runs (11 atoms, 60 k-points): 37 s (1 k-point for the optics, 18 empty bands) and 4.9 min (55 empty bands, k·p interpolation between the k-points) on 4 vCPUs (AMD EPYC).", "Together these used 33 vCPU-minutes."]}}